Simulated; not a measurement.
{"material": "amorphous Al₀.₆Hf₀.₄O₁.₂₄N₀.₃₁ on SiGe₃", "family": "amorphous insulators on silicon, germanium and other cubic channels", "design": {"channel": "SiGe3", "host": "Al", "guest": "Hf", "share": 0.4, "nitrogen": 0.2}, "what": "one cell of amorphous Al₀.₆Hf₀.₄O₁.₂₄N₀.₃₁", "formula": "Al27Hf18N13O57", "method": "Quenched from the melt with the learned potential PET-MAD, which also gave the vibrations, and relaxed with its cell in r²SCAN (our DFT code). The gap with vibrations is from one snapshot, so its difference from the gap at rest is noisy. A gap is at Γ. It passes over one filled level for every 20 anions, and up to as many empty ones that are spread over fewer than ten atoms. The optical permittivity is from r²SCAN in VASP.", "check_against_measurements": {"summary": "This method failed its check, against internal photoemission from one group on 12 channels and photoemission from seven groups on silicon. Between channels, a change in the insulator's conduction edge over the channel's valence edge was 0.68 eV off (root mean square), where 0.5 was allowed and predicting no change gives 0.70. A change of insulator was 0.69 eV off for electrons, against 0.64, and 0.87 for holes, against 0.92. Without silica, both were about twice as far off as predicting no change. Against internal photoemission, the conduction edges of insulators other than silica lay 0.5 eV too low on silicon, on average, and 0.5 eV too high on germanium. Barriers for holes were 0.7 eV too high on average, and Al₂O₃'s and HfO₂'s on silicon 0.9 to 2.3 eV too high. Nine of the alloy channels weren't compared, SiGe among them. The channel's gap, which the barrier for electrons subtracts, is unchecked, as are the density, the permittivity and the bonds.", "properties": {}}, "caveats": ["By our own rule, a cell is partly crystallised if its cations' strongest Bragg peak is over half a perfect crystal's. Glassy ones have 0.15 to 0.4 of it, and some lie between.", "The hybrid's gaps of these glasses can miss those of real films by about 2 eV either way. Silica's is 9.9 eV against a measured 8.9 (Afanas'ev and Stesmans, 2000)."], "quench_ps": 13.8, "partly_crystallised": false, "density_g_cm3": 6.229, "optical_permittivity_zz": 3.809, "gap_ev": {"r2scan": 4.091, "hse06": 4.996, "dielectric_dependent_pbe0": 5.846, "dielectric_dependent_pbe0_with_vibrations": 5.677}, "cations": {"Al": {"anions_around": 4.519, "median_bond_angstrom": 1.839}, "Hf": {"anions_around": 6.556, "median_bond_angstrom": 2.135}}, "largest_force_left_ev_angstrom": 0.034, "structure_from_learned_potential": {"lattice_angstrom": [[11.039, 0.0, 0.0], [0.0, 11.039, 0.0], [0.0, 0.0, 11.039]], "sites_fractional": [["Al", 0.9829, 0.0289, 0.1207], ["O", 0.3636, 0.4411, 0.7276], ["O", 0.8592, 0.4368, 0.2122], ["O", 0.2406, 0.5708, 0.4431], ["O", 0.4749, 0.617, 0.7953], ["O", 0.454, 0.0674, 0.8189], ["Al", 0.8448, 0.099, 0.916], ["Al", 0.1581, 0.1794, 0.2547], ["O", 0.5651, 0.2556, 0.9929], ["Hf", 0.0111, 0.7415, 0.2115], ["N", 0.5624, 0.299, 0.7557], ["O", 0.8048, 0.366, 0.6914], ["Hf", 0.8215, 0.1018, 0.5851], ["Hf", 0.2194, 0.3242, 0.7386], ["O", 0.0592, 0.3782, 0.0562], ["O", 0.207, 0.4485, 0.8979], ["O", 0.0743, 0.3068, 0.3063], ["Hf", 0.561, 0.6604, 0.9567], ["O", 0.3623, 0.2121, 0.6282], ["O", 0.0331, 0.8358, 0.3844], ["Al", 0.7147, 0.4774, 0.2451], ["Al", 0.3317, 0.5468, 0.8522], ["N", 0.5707, 0.1091, 0.2988], ["O", 0.1862, 0.1164, 0.7475], ["Al", 0.461, 0.7577, 0.7127], ["Al", 0.3004, 0.2445, 0.4791], ["O", 0.1748, 0.3209, 0.5366], ["N", 0.5823, 0.9477, 0.0708], ["O", 0.0841, 0.0381, 0.2433], ["O", 0.2159, 0.6682, 0.8569], ["O", 0.6962, 0.9581, 0.6401], ["O", 0.4206, 0.7589, 0.0359], ["O", 0.2525, 0.1332, 0.3757], ["O", 0.8211, 0.7821, 0.2111], ["Al", 0.228, 0.6086, 0.2821], ["Hf", 0.2723, 0.3575, 0.0498], ["O", 0.4061, 0.6118, 0.2904], ["O", 0.1934, 0.9713, 0.5589], ["O", 0.8186, 0.2645, 0.9419], ["Al", 0.9554, 0.4114, 0.717], ["Al", 0.4278, 0.5085, 0.1713], ["O", 0.663, 0.34, 0.3179], ["Hf", 0.753, 0.1467, 0.2934], ["O", 0.0576, 0.5739, 0.3131], ["N", 0.4213, 0.4973, 0.9962], ["O", 0.7582, 0.7968, 0.4633], ["Hf", 0.1991, 0.0963, 0.9377], ["Al", 0.5168, 0.9734, 0.2223], ["O", 0.8681, 0.2334, 0.4186], ["O", 0.2209, 0.1912, 0.1104], ["Al", 0.3056, 0.8373, 0.1208], ["Al", 0.9831, 0.8699, 0.899], ["Al", 0.4718, 0.2199, 0.8692], ["Hf", 0.7083, 0.6432, 0.5656], ["O", 0.5465, 0.7538, 0.567], ["Al", 0.5393, 0.4662, 0.7388], ["N", 0.0125, 0.1143, 0.9752], ["O", 0.0156, 0.6022, 0.0951], ["Hf", 0.6151, 0.9445, 0.4781], ["Al", 0.7253, 0.2821, 0.8024], ["Al", 0.9786, 0.2834, 0.9549], ["O", 0.1036, 0.9062, 0.7962], ["Al", 0.0774, 0.0261, 0.6615], ["O", 0.935, 0.9495, 0.6354], ["O", 0.3301, 0.8146, 0.4302], ["O", 0.2459, 0.4989, 0.168], ["O", 0.9117, 0.5018, 0.853], ["N", 0.1947, 0.7678, 0.2189], ["O", 0.794, 0.1379, 0.7653], ["N", 0.7733, 0.713, 0.7186], ["N", 0.6676, 0.2098, 0.5425], ["O", 0.3271, 0.6881, 0.6391], ["N", 0.6098, 0.484, 0.5823], ["O", 0.358, 0.9459, 0.2296], ["O", 0.9559, 0.4052, 0.5375], ["O", 0.0368, 0.3013, 0.8051], ["Al", 0.5133, 0.2672, 0.3043], ["N", 0.5702, 0.8182, 0.8324], ["Hf", 0.7556, 0.8911, 0.0674], ["Hf", 0.9389, 0.8018, 0.5343], ["Hf", 0.3431, 0.0262, 0.6633], ["O", 0.7783, 0.0172, 0.4188], ["O", 0.9701, 0.715, 0.8785], ["Hf", 0.0679, 0.5673, 0.9282], ["Hf", 0.7505, 0.3636, 0.5078], ["O", 0.5867, 0.851, 0.3134], ["O", 0.6923, 0.5962, 0.3515], ["O", 0.0056, 0.1515, 0.5778], ["O", 0.4233, 0.3458, 0.1961], ["O", 0.7372, 0.7017, 0.9856], ["O", 0.9967, 0.8741, 0.0668], ["O", 0.8989, 0.6216, 0.5179], ["O", 0.0884, 0.7249, 0.6137], ["Al", 0.0239, 0.2746, 0.4683], ["Al", 0.5207, 0.2689, 0.5935], ["O", 0.6435, 0.4943, 0.8814], ["N", 0.8211, 0.0561, 0.1419], ["Hf", 0.4648, 0.9252, 0.9337], ["N", 0.308, 0.2453, 0.8981], ["Al", 0.5698, 0.4105, 0.0022], ["O", 0.6033, 0.5083, 0.1322], ["Al", 0.7111, 0.749, 0.3172], ["Al", 0.8245, 0.6413, 0.8586], ["Hf", 0.0766, 0.5547, 0.5266], ["Al", 0.2028, 0.7699, 0.7285], ["N", 0.8233, 0.9318, 0.8938], ["O", 0.282, 0.9473, 0.9997], ["O", 0.1, 0.4906, 0.6959], ["O", 0.4584, 0.0062, 0.535], ["Al", 0.7207, 0.8652, 0.7702], ["Hf", 0.2124, 0.9268, 0.3628], ["O", 0.4433, 0.3046, 0.4448], ["Hf", 0.3984, 0.6641, 0.4727], ["Al", 0.0147, 0.4496, 0.2042], ["O", 0.3427, 0.8676, 0.7584]]}, "structure_after_r2scan": {"lattice_angstrom": [[11.033, 0.139, 0.039], [0.139, 11.212, -0.16], [0.039, -0.16, 10.857]], "sites_fractional": [["Al", 0.9862, 0.0236, 0.1215], ["O", 0.3611, 0.4346, 0.7236], ["O", 0.8576, 0.4582, 0.2082], ["O", 0.2335, 0.5957, 0.449], ["O", 0.4806, 0.6014, 0.7952], ["O", 0.4395, 0.0552, 0.8126], ["Al", 0.8296, 0.0992, 0.9539], ["Al", 0.1583, 0.1819, 0.2505], ["O", 0.5746, 0.2466, 0.9667], ["Hf", 0.0108, 0.7372, 0.2135], ["N", 0.5531, 0.2786, 0.7315], ["O", 0.808, 0.3099, 0.7011], ["Hf", 0.8097, 0.1182, 0.6452], ["Hf", 0.2184, 0.3217, 0.7374], ["O", 0.0637, 0.3714, 0.0578], ["O", 0.208, 0.4456, 0.8978], ["O", 0.078, 0.3142, 0.2998], ["Hf", 0.5636, 0.6412, 0.9584], ["O", 0.3398, 0.202, 0.6228], ["O", 0.0309, 0.8374, 0.3872], ["Al", 0.7118, 0.4875, 0.2491], ["Al", 0.3333, 0.5398, 0.8523], ["N", 0.581, 0.1136, 0.2934], ["O", 0.179, 0.1081, 0.7413], ["Al", 0.4639, 0.741, 0.7148], ["Al", 0.2939, 0.2506, 0.4748], ["O", 0.1653, 0.3322, 0.5298], ["N", 0.5834, 0.9484, 0.066], ["O", 0.0828, 0.0436, 0.2466], ["O", 0.2189, 0.6604, 0.8603], ["O", 0.7017, 0.9676, 0.6441], ["O", 0.4311, 0.751, 0.0365], ["O", 0.2543, 0.1385, 0.3694], ["O", 0.8206, 0.7793, 0.2084], ["Al", 0.224, 0.6061, 0.2859], ["Hf", 0.2655, 0.3518, 0.0466], ["O", 0.4047, 0.6186, 0.2935], ["O", 0.1752, 0.9903, 0.5388], ["O", 0.8251, 0.2687, 0.9631], ["Al", 0.9437, 0.4004, 0.7176], ["Al", 0.4229, 0.5093, 0.1742], ["O", 0.6587, 0.355, 0.3252], ["Hf", 0.7663, 0.1503, 0.2894], ["O", 0.0589, 0.5729, 0.3111], ["N", 0.4155, 0.4936, 0.9983], ["O", 0.7583, 0.8139, 0.466], ["Hf", 0.2005, 0.0791, 0.9287], ["Al", 0.5172, 0.9794, 0.2205], ["O", 0.8701, 0.2665, 0.3844], ["O", 0.2272, 0.1862, 0.1068], ["Al", 0.3128, 0.8292, 0.1226], ["Al", 0.9883, 0.8699, 0.9036], ["Al", 0.4649, 0.2075, 0.8507], ["Hf", 0.7145, 0.6441, 0.5565], ["O", 0.5444, 0.7316, 0.5681], ["Al", 0.5364, 0.444, 0.7263], ["N", 0.0168, 0.1071, 0.9772], ["O", 0.0293, 0.6, 0.0881], ["Hf", 0.6442, 0.9821, 0.466], ["Al", 0.6991, 0.2879, 0.8412], ["Al", 0.983, 0.2729, 0.9598], ["O", 0.1222, 0.8988, 0.8243], ["Al", 0.069, 0.06, 0.6359], ["O", 0.9414, 0.9715, 0.6508], ["O", 0.3382, 0.8591, 0.4673], ["O", 0.2556, 0.4826, 0.187], ["O", 0.8962, 0.5092, 0.836], ["N", 0.1996, 0.7659, 0.2257], ["O", 0.7463, 0.1278, 0.8163], ["N", 0.7941, 0.7332, 0.7016], ["N", 0.679, 0.1839, 0.5246], ["O", 0.3273, 0.6795, 0.6439], ["N", 0.6429, 0.4865, 0.5975], ["O", 0.3613, 0.9393, 0.234], ["O", 0.9369, 0.4158, 0.547], ["O", 0.0358, 0.302, 0.8089], ["Al", 0.5222, 0.2697, 0.303], ["N", 0.5734, 0.8051, 0.8284], ["Hf", 0.7541, 0.8827, 0.0641], ["Hf", 0.9338, 0.8148, 0.5474], ["Hf", 0.3355, 0.0099, 0.6395], ["O", 0.8078, 0.0229, 0.3986], ["O", 0.9768, 0.7164, 0.8763], ["Hf", 0.064, 0.5617, 0.9107], ["Hf", 0.7472, 0.3508, 0.5129], ["O", 0.5913, 0.8681, 0.3159], ["O", 0.6881, 0.6122, 0.3541], ["O", 0.985, 0.1764, 0.5717], ["O", 0.4525, 0.3448, 0.1768], ["O", 0.7375, 0.6921, 0.9747], ["O", 0.001, 0.8698, 0.0743], ["O", 0.9072, 0.6382, 0.5014], ["O", 0.0855, 0.7319, 0.6256], ["Al", 0.0136, 0.2922, 0.4589], ["Al", 0.5143, 0.2088, 0.5815], ["O", 0.6344, 0.451, 0.8812], ["N", 0.8215, 0.0559, 0.1274], ["Hf", 0.4669, 0.9182, 0.9289], ["N", 0.3035, 0.2382, 0.8923], ["Al", 0.5528, 0.3943, 0.0189], ["O", 0.6015, 0.5149, 0.1307], ["Al", 0.7113, 0.7614, 0.3209], ["Al", 0.8328, 0.6569, 0.8425], ["Hf", 0.0726, 0.5649, 0.5351], ["Al", 0.2037, 0.7697, 0.7421], ["N", 0.8259, 0.9256, 0.8978], ["O", 0.2897, 0.9392, 0.0047], ["O", 0.0897, 0.4905, 0.7026], ["O", 0.4845, 0.0469, 0.5469], ["Al", 0.7195, 0.8689, 0.77], ["Hf", 0.2046, 0.9305, 0.3559], ["O", 0.4445, 0.2918, 0.4455], ["Hf", 0.3886, 0.6929, 0.4714], ["Al", 0.0133, 0.452, 0.2015], ["O", 0.3449, 0.8639, 0.7464]]}, "run_times": ["r²SCAN and HSE06 on the channel's crystal in our DFT code (8 atoms): 227 s on 16 vCPUs (AMD EPYC).", "melt, quench and vibrations of the glass with PET-MAD, 6 runs (115 atoms): 997 to 3,422 s each on 4 vCPUs (AMD EPYC, Intel Xeon).", "r²SCAN relaxation of the glass in our DFT code, 6 runs (115 atoms): 173 to 514 s each on 16 vCPUs (AMD EPYC, Intel Xeon).", "levels of the glass in our DFT code, once with HSE06 and twice with dielectric-dependent PBE0, 6 runs (115 atoms): 279 to 672 s each on 16 vCPUs (AMD EPYC, Intel Xeon).", "melt and quench of the insulator on the channel with PET-MAD, 10 runs (242 atoms): 697 to 1,154 s each on 16 vCPUs (AMD EPYC, Intel Xeon).", "r²SCAN relaxation of the stack in our DFT code, 10 runs (242 atoms): 230 to 758 s each on 16 vCPUs (AMD EPYC, Intel Xeon)."]}